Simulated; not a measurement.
{"material": "amorphous SiO₂/largely crystalline HfO₂ with an oxide layer of 75% Mg and 25% Sr", "family": "dipole layers between amorphous silica and largely crystalline hafnia", "design": {"dopant": "Sr", "codopant": "Mg", "share": 75}, "added_cations_1e14_per_cm2": {"Mg": 5.44, "Sr": 1.81}, "method": "Learned potentials made this structure. NEP89 quenched the two films, and PET-MAD relaxed them, and then, with every mass set to 25 u, melted the middle of the stack at 5000 K, held it at 3200 K for 4.5 ps, cooled it to 1400 K in 9 ps and then to 100 K, and relaxed it. r²SCAN at 500 eV (PAW, Γ point, dipole correction) then relaxed it for up to 12 steps, towards 0.12 eV/Å. Atoms tagged 0 stayed where the potentials put them, and those tagged 2 moved as one body. The undoped stacks' and crystalline oxides' values were calculated beforehand in the DFT code, with the same PAW files. A threshold shift is the vacuum step of a blank, which is the same stack with a layer of HfO₂, less this stack's.", "check_against_measurements": "This method missed its check: for six elements, differences between mean shifts were 0.32 V off, where 0.25 was allowed and predicting no change gives 0.44. That supports a large change's direction, and not its size. The other quantities are unchecked. Measured with Sr alone, in other stacks: the most negative of five caps of unknown dose (Kirsch et al., Applied Physics Letters, 2008), whose shifts were 0.25 to 0.6 V in size (Sivasubramani et al., VLSI Symposium 2007).", "limits": "There is no silicon channel, gate metal or fixed charge, and the layer was put at the interface by hand. The potentials have no explicit long-range electrostatics. PET-MAD's energies favour large dipoles more than r²SCAN's do, so it probably exaggerates differences between layers. The slab's free faces can set its gap. The melt's height is fixed by an assumed volume for each oxide, which the added thickness mostly repeats.", "note": "This is one small glass. Its step scatters from glass to glass by 0.6 to 1.2 V, depending on the layer, so only the mean of many is a prediction. A state's shares are as the DFT code divides it among the atoms, and another division would give other shares.", "zero_of_the_shifts": "The blank only adds HfO₂ to HfO₂, which should shift nothing, yet its vacuum step lies 0.26 ± 0.05 V from that of the stack with no layer, for an unknown cause. So the zero of these shifts is unsure by about that much, and those from the blank were mostly more negative than the measured ones.", "threshold_shift_of_all_cells_V": {"mean": -0.595, "standard_error": 0.08, "cells": 128, "mean_from_the_stack_with_no_layer": -0.33}, "r2SCAN": {"vacuum_step_hafnia_less_silica_eV": 0.812, "slab_gap_eV": 3.427, "highest_filled_state_shares": {"O": 0.94, "Si": 0.0, "Hf": 0.05, "Mg": 0.01, "Sr": 0.0}, "lowest_empty_state_shares": {"O": 0.69, "Si": 0.29, "Hf": 0.0, "Mg": 0.02, "Sr": 0.0}, "threshold_shift_V": -1.359, "largest_force_left_eV_per_angstrom": 0.105, "dopants": {"Mg": {"effective_coordination_number": 3.97, "oxygen_bond_angstrom": 2.01, "share_of_its_oxygens_on_Si": 0.74, "share_of_its_oxygens_on_Hf": 0.37}, "Sr": {"effective_coordination_number": 4.73, "oxygen_bond_angstrom": 2.502, "share_of_its_oxygens_on_Si": 0.11, "share_of_its_oxygens_on_Hf": 0.89}}, "Si_O_Si_bridges": 42, "oxygens_on_one_Si": 11, "O_O_bonds": 0}, "structure_from_the_learned_potentials": {"cell_angstrom": [10.5, 10.5, 28.0], "elements": "O O Si Si O O O O O Si O O O Si Si Si O O Si O Si O O Si O Si O Si O O O O O O O Si Si O Si O Si Si Si O O O Si Si O Si O O O O Si O O Si O O O O O O Si O O O O O Si O Hf O O O O Hf Hf Hf O O O O O Hf O Hf O Hf O O O O Hf Hf O O Hf O O O Hf Hf Hf O O O O Hf O O Hf O O Hf Hf O O O O O O O O Hf O Hf O O O O Hf O O O Hf Hf O Hf O O Hf O O Mg Mg Sr O Sr O O Mg Mg O O O Mg Mg O", "tags": "0101110001010011111010110011101101100000001000010100000110111011010100112212122211112121211122221212111212221122211211221221111211121221222112121111111111111111", "positions_angstrom": [[4.548, 9.423, 6.143], [9.85, 3.461, 9.303], [1.286, 8.733, 8.752], [0.494, 2.225, 9.705], [6.419, 5.151, 13.251], [5.226, 9.152, 10.808], [8.358, 1.677, 8.314], [8.595, 7.397, 7.607], [8.01, 4.345, 7.419], [4.58, 5.795, 10.05], [7.079, 8.586, 5.654], [10.256, 1.142, 10.582], [4.397, 6.359, 8.53], [4.321, 5.8, 7.034], [4.432, 8.258, 11.97], [6.295, 10.34, 11.012], [8.9, 8.437, 9.978], [0.231, 4.523, 11.481], [9.445, 4.638, 10.64], [0.946, 1.65, 8.296], [9.383, 7.259, 9.014], [2.76, 8.645, 8.065], [6.419, 0.906, 9.774], [2.524, 5.156, 14.498], [8.089, 6.135, 5.428], [7.242, 4.876, 6.074], [7.668, 9.844, 11.656], [3.437, 2.769, 9.637], [5.721, 0.644, 12.363], [6.336, 0.711, 5.172], [4.037, 6.908, 11.086], [3.902, 4.29, 9.924], [6.229, 2.314, 7.211], [5.466, 8.09, 13.294], [4.068, 1.698, 10.643], [0.662, 1.818, 6.685], [0.393, 9.435, 6.078], [3.767, 2.085, 8.145], [6.037, 2.273, 5.613], [2.039, 2.406, 6.109], [8.977, 3.139, 7.883], [6.831, 1.205, 8.212], [0.675, 10.443, 11.341], [0.237, 0.528, 5.779], [6.647, 10.227, 7.591], [4.456, 2.57, 5.473], [3.451, 2.866, 6.728], [8.807, 8.668, 11.597], [1.895, 8.942, 5.636], [4.77, 1.94, 12.072], [9.952, 2.892, 6.6], [6.951, 3.549, 5.102], [3.434, 4.455, 7.01], [9.718, 8.455, 5.484], [8.378, 7.651, 6.02], [8.127, 4.072, 11.362], [1.88, 2.898, 10.205], [3.227, 8.516, 6.491], [10.162, 9.427, 12.09], [3.806, 2.2, 13.291], [2.54, 6.665, 15.146], [3.613, 6.975, 6.163], [5.736, 3.214, 11.945], [6.096, 5.457, 10.534], [6.135, 9.835, 6.093], [9.032, 5.834, 9.676], [0.512, 7.299, 8.929], [8.457, 7.374, 12.419], [0.296, 9.447, 7.691], [5.799, 5.492, 6.468], [6.636, 4.555, 11.779], [1.392, 9.6, 10.111], [1.45, 0.1, 21.368], [5.284, 8.854, 20.889], [8.707, 3.394, 15.841], [0.081, 0.104, 22.841], [0.914, 7.098, 19.113], [9.287, 1.85, 22.469], [1.449, 7.1, 21.367], [9.287, 8.848, 22.471], [6.296, 8.822, 17.166], [9.504, 0.517, 17.787], [3.858, 1.835, 16.968], [1.132, 2.275, 17.047], [5.33, 7.103, 22.847], [7.458, 7.089, 17.266], [8.141, 0.1, 22.897], [5.069, 5.304, 18.813], [2.562, 1.85, 21.085], [0.0, 5.177, 18.758], [3.996, 3.462, 18.897], [8.906, 5.697, 17.682], [0.082, 7.103, 22.842], [8.141, 3.601, 22.896], [4.034, 8.849, 22.472], [6.698, 7.1, 21.374], [8.772, 8.572, 17.92], [0.034, 5.356, 20.884], [3.032, 10.44, 16.577], [7.81, 1.85, 21.085], [3.96, 10.486, 18.616], [6.363, 5.25, 17.204], [7.718, 3.694, 17.483], [1.449, 3.6, 21.368], [4.992, 8.774, 18.743], [8.141, 7.099, 22.898], [5.33, 0.102, 22.846], [7.81, 5.351, 21.084], [1.706, 0.263, 15.205], [5.125, 1.752, 18.692], [7.812, 8.85, 21.085], [5.33, 3.602, 22.848], [4.034, 5.35, 22.474], [3.437, 4.087, 15.374], [1.334, 3.64, 19.245], [4.034, 1.849, 22.474], [7.604, 10.411, 17.33], [6.393, 7.05, 19.194], [0.035, 8.854, 20.885], [5.284, 5.355, 20.89], [3.756, 7.204, 19.066], [0.081, 3.602, 22.84], [2.889, 3.601, 22.896], [1.127, 5.307, 17.116], [1.349, 8.868, 17.212], [0.176, 1.9, 18.726], [6.457, 3.647, 19.281], [6.699, 0.099, 21.374], [6.486, 0.028, 19.22], [6.722, 1.848, 17.385], [7.687, 0.036, 15.371], [2.889, 0.1, 22.896], [2.452, 7.04, 17.429], [0.034, 1.855, 20.883], [2.563, 8.85, 21.081], [1.133, 0.161, 19.297], [9.286, 5.35, 22.47], [6.698, 3.601, 21.374], [5.283, 1.856, 20.89], [2.742, 3.543, 17.26], [4.287, 10.199, 14.966], [2.888, 7.1, 22.895], [0.069, 9.043, 18.657], [2.562, 5.35, 21.083], [3.278, 5.02, 13.041], [3.768, 8.214, 14.651], [7.039, 6.963, 13.633], [10.06, 1.341, 15.268], [1.104, 4.425, 14.195], [9.753, 5.468, 15.215], [9.286, 3.403, 18.758], [3.642, 5.41, 17.434], [6.114, 10.123, 14.298], [1.766, 3.839, 12.389], [7.798, 6.996, 15.37], [3.192, 8.918, 12.734], [3.795, 8.445, 16.769], [2.838, 0.308, 13.62], [4.748, 3.994, 13.878], [1.554, 0.827, 12.297]]}, "structure_after_r2SCAN": {"cell_angstrom": [10.5, 10.5, 28.0], "elements": "O O Si Si O O O O O Si O O O Si Si Si O O Si O Si O O Si O Si O Si O O O O O O O Si Si O Si O Si Si Si O O O Si Si O Si O O O O Si O O Si O O O O O O Si O O O O O Si O Hf O O O O Hf Hf Hf O O O O O Hf O Hf O Hf O O O O Hf Hf O O Hf O O O Hf Hf Hf O O O O Hf O O Hf O O Hf Hf O O O O O O O O Hf O Hf O O O O Hf O O O Hf Hf O Hf O O Hf O O Mg Mg Sr O Sr O O Mg Mg O O O Mg Mg O", "tags": "0101110001010011111010110011101101100000001000010100000110111011010100112212122211112121211122221212111212221122211211221221111211121221222112121111111111111111", "positions_angstrom": [[4.548, 9.423, 6.143], [9.846, 3.461, 9.292], [1.286, 8.733, 8.752], [0.488, 2.227, 9.706], [6.386, 5.144, 13.208], [5.232, 9.141, 10.761], [8.358, 1.677, 8.314], [8.595, 7.397, 7.607], [8.01, 4.345, 7.419], [4.589, 5.781, 10.045], [7.079, 8.586, 5.654], [10.237, 1.139, 10.566], [4.397, 6.359, 8.53], [4.321, 5.8, 7.034], [4.425, 8.263, 11.932], [6.286, 10.334, 10.996], [8.919, 8.472, 9.943], [0.279, 4.59, 11.394], [9.453, 4.673, 10.624], [0.946, 1.65, 8.296], [9.383, 7.27, 9.011], [2.76, 8.645, 8.065], [6.408, 0.916, 9.764], [2.487, 5.156, 14.43], [8.089, 6.135, 5.428], [7.242, 4.876, 6.074], [7.675, 9.859, 11.615], [3.436, 2.763, 9.64], [5.7, 0.614, 12.344], [6.336, 0.711, 5.172], [4.052, 6.899, 11.066], [3.898, 4.285, 9.915], [6.229, 2.314, 7.211], [5.449, 8.095, 13.247], [4.059, 1.687, 10.637], [0.662, 1.818, 6.685], [0.393, 9.435, 6.078], [3.767, 2.085, 8.145], [6.037, 2.273, 5.613], [2.039, 2.406, 6.109], [8.977, 3.139, 7.883], [6.831, 1.205, 8.212], [0.671, 10.446, 11.328], [0.237, 0.528, 5.779], [6.647, 10.227, 7.591], [4.456, 2.57, 5.473], [3.451, 2.866, 6.728], [8.805, 8.681, 11.566], [1.895, 8.942, 5.636], [4.789, 1.932, 12.054], [9.952, 2.892, 6.6], [6.951, 3.549, 5.102], [3.434, 4.455, 7.01], [9.718, 8.455, 5.484], [8.378, 7.651, 6.02], [8.163, 4.096, 11.378], [1.876, 2.9, 10.189], [3.227, 8.516, 6.491], [10.162, 9.427, 12.075], [3.828, 2.215, 13.264], [2.498, 6.66, 15.066], [3.613, 6.975, 6.163], [5.801, 3.159, 11.87], [6.112, 5.419, 10.492], [6.135, 9.835, 6.093], [9.01, 5.84, 9.639], [0.512, 7.299, 8.929], [8.432, 7.358, 12.326], [0.296, 9.447, 7.691], [5.799, 5.492, 6.468], [6.644, 4.534, 11.755], [1.385, 9.61, 10.094], [1.388, 0.075, 21.258], [5.223, 8.83, 20.779], [8.638, 3.395, 15.721], [0.019, 0.079, 22.731], [0.849, 7.073, 18.998], [9.225, 1.825, 22.358], [1.387, 7.076, 21.257], [9.225, 8.824, 22.361], [6.24, 8.803, 17.029], [9.452, 0.485, 17.69], [3.774, 1.812, 16.892], [1.062, 2.237, 16.937], [5.268, 7.078, 22.737], [7.408, 7.074, 17.17], [8.079, 0.075, 22.786], [5.019, 5.281, 18.708], [2.5, 1.825, 20.974], [-0.067, 5.143, 18.662], [3.944, 3.438, 18.811], [8.837, 5.671, 17.598], [0.02, 7.078, 22.731], [8.079, 3.576, 22.785], [3.972, 8.824, 22.362], [6.636, 7.076, 21.263], [8.709, 8.553, 17.837], [-0.028, 5.331, 20.774], [2.93, 10.423, 16.526], [7.748, 1.826, 20.975], [3.909, 10.462, 18.533], [6.296, 5.236, 17.074], [7.656, 3.684, 17.374], [1.387, 3.576, 21.257], [4.94, 8.751, 18.638], [8.079, 7.075, 22.788], [5.268, 0.077, 22.736], [7.748, 5.326, 20.974], [1.638, 0.22, 15.11], [5.07, 1.733, 18.588], [7.75, 8.825, 20.975], [5.268, 3.577, 22.737], [3.972, 5.325, 22.363], [3.361, 4.074, 15.312], [1.284, 3.611, 19.12], [3.972, 1.824, 22.364], [7.555, 10.385, 17.253], [6.337, 7.034, 19.073], [-0.027, 8.83, 20.774], [5.222, 5.33, 20.78], [3.693, 7.195, 18.982], [0.019, 3.577, 22.729], [2.827, 3.576, 22.785], [1.056, 5.275, 17.014], [1.301, 8.862, 17.131], [0.114, 1.87, 18.624], [6.406, 3.634, 19.159], [6.637, 0.074, 21.264], [6.434, -0.0, 19.102], [6.666, 1.829, 17.278], [7.667, 0.035, 15.29], [2.828, 0.075, 22.786], [2.39, 7.021, 17.373], [-0.028, 1.83, 20.772], [2.501, 8.826, 20.971], [1.086, 0.14, 19.182], [9.224, 5.325, 22.359], [6.636, 3.576, 21.263], [5.221, 1.831, 20.779], [2.66, 3.522, 17.215], [4.225, 10.186, 14.918], [2.826, 7.075, 22.784], [0.009, 9.025, 18.569], [2.5, 5.326, 20.973], [3.287, 5.021, 12.989], [3.699, 8.214, 14.61], [7.024, 6.96, 13.572], [9.992, 1.329, 15.178], [1.072, 4.444, 14.082], [9.736, 5.46, 15.165], [9.232, 3.372, 18.63], [3.569, 5.389, 17.36], [6.059, 10.084, 14.32], [1.781, 3.866, 12.326], [7.809, 6.992, 15.28], [3.169, 8.93, 12.654], [3.729, 8.43, 16.695], [2.824, 0.316, 13.582], [4.732, 4.001, 13.883], [1.566, 0.856, 12.239]]}, "run_times": ["melt and quench of 2 cells with the learned potential PET-MAD, 64 runs (160 atoms): 2,382 to 5,599 s each on 4 vCPUs (AMD EPYC, Intel Xeon).", "r²SCAN relaxation, 128 runs (160 atoms): 110 to 929 s each on 16 vCPUs (AMD EPYC, Intel Xeon).", "HSE06 single point, 4 runs (160 atoms): 426 to 671 s each on 16 vCPUs (AMD EPYC)."]}